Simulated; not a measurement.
{"formula": "CrFe2Ir3", "space_group": "Cmmm", "property": "Mössbauer parameters", "of": {"nucleus": "193Ir"}, "method": {"name": "r²SCAN", "program": "dft", "known_error": "These runs use the DFT code's usual PAW data, as the ground state did."}, "notes": ["The hyperfine field rests on the calculated magnetic order, leaves out its orbital and dipolar parts, which can be as large, and isn't given as a value. It has hardly been tested at this nucleus, and may be several times off.", "Spin–orbit coupling is left out, which can move the gradients at and beside Ir. In our tests it moved some heavy elements' by next to nothing, and Bi's in Bi₂Se₃ by over half.", "The gradients are those of the magnetic state, whose order, uneven filling of the orbitals or slight distortion can give a site a gradient or an asymmetry that the structure's symmetry forbids.", "The remaining notes are on the crystal's structure and ground state.", "r²SCAN puts the magnetic metals Cr, Fe and Co too low in energy beside many of their compounds, so one that has been made can seem unstable, most of all where that element is among its competing phases.", "r²SCAN can give a metal moments that are too large, or that the real one lacks, and can choose the wrong order."], "structure": {"cell": {"a": 3.873, "b": 11.639, "c": 7.116}, "sites": [["Cr", "4i", 0, 0.3344, 0], ["Fe", "2a", 0, 0, 0], ["Fe", "2d", 0, 0, 0.5], ["Fe", "4j", 0, 0.3334, 0.5], ["Ir", "4l", 0, 0.5, 0.2524], ["Ir", "8n", 0, 0.1665, 0.2557]], "relaxed_in": "r²SCAN", "starting_structure": "a calculated one from the Alexandria database"}, "values": {"sites": {"Ir1": {"isomer_shift_mm_per_s": 0.64, "quadrupole_splitting_mm_per_s": 1.83, "Vzz_1e21_V_per_m2": 11.8, "asymmetry": 0.19, "Vzz_axis": "along c", "contact_hyperfine_field_T": null}, "Ir2": {"isomer_shift_mm_per_s": 0.7, "quadrupole_splitting_mm_per_s": 1.83, "Vzz_1e21_V_per_m2": 11.8, "asymmetry": 0.04, "Vzz_axis": "along c", "contact_hyperfine_field_T": null}}, "mean_isomer_shift_mm_per_s": 0.68}, "ground_state": {"method": "r²SCAN", "program": "dft", "energy_above_hull_meV_per_atom": 23, "magnetic_order": "antiferromagnetic"}, "notes_on_the_results": {"notes": ["The parameters are for atoms at rest. Velocities are for the γ ray of 73 keV. The splitting has the sign of eQVzz, for the ground level's tabulated quadrupole moment Q of +751 mb (Stone, IAEA, INDC(NDS)-0833, 2021). A site's number counts its element's sites in the structure's order.", "At Ir1 the calculation gives a contact hyperfine field of size 7.9 T.", "At Ir2 the calculation gives a contact hyperfine field of size 2.7 T.", "By Löwdin's projections in the DFT code, Ir1's d orbitals hold 8.05 electrons, and dxy + dx²−y² − (dxz + dyz)/2 − dz² is −0.10, with z along the axis of Vzz; Ir2's d orbitals hold 8.04 electrons, and dxy + dx²−y² − (dxz + dyz)/2 − dz² is −0.10, with z along the axis of Vzz. These counts move charge from anions to cations, so they compare only between sites with like neighbours, and to about 0.03 electron. A positive imbalance makes Vzz more positive, but uneven p orbitals, which aren't counted, often outweigh it.", "The isomer shift is against Ir metal, from the density at the nucleus by a straight line that is fitted to the measured shifts of 7 sites. So few sites make the known error itself unsure, and five of them are complex ions, which we calculated in salts of our own choice."]}, "run_times": {"this_property": ["r²SCAN single point with electric field gradients (24 atoms, 576 k-points, spin-polarised): 3.9 min on 16 vCPUs (Intel Xeon).", "r²SCAN single point with electric field gradients on a coarser k-mesh as a check (24 atoms, 270 k-points, spin-polarised): 2.0 min on 16 vCPUs (Intel Xeon).", "r²SCAN single point (24 atoms, 270 k-points, spin-polarised): 2.1 min on 16 vCPUs (Intel Xeon).", "Together these used 2.1 vCPU-hours."]}}